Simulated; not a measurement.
{"formula": "Cs2RbAlCl6", "space_group": "Fm-3m", "property": "relaxed structure and formation energy", "method": {"name": "r²SCAN+rVV10", "program": "dft"}, "notes": ["A learned potential took the relaxation's first steps, and DFT finished it. No distortion of lower symmetry was looked for, except any that an order of spins or orbitals brings, so the crystal may be unstable against one.", "The hull is built from a list of measured and predicted phases of these elements, in the same method. Most of those were relaxed by a learned potential and then loosely by DFT, which in a few left the potential's cell as it was.", "The formation energy is relative to bcc Cs, bcc Rb, fcc Al and Cl₂ molecules.", "Our list of phases has no other structure of this formula, so none was compared.", "The relaxed crystal is itself among the listed phases, one from the Materials Project.", "The gap of a halide in r²SCAN+rVV10 is typically 25 to 35% too narrow, by our tests."], "values": {"formation_energy_eV_per_atom": -2.196, "energy_above_hull_meV_per_atom": 15, "cohesive_energy_eV_per_atom": 3.6, "band_gap_eV": 5.52, "gap_is_direct": true, "least_direct_gap_eV": 5.52, "density_g_per_cm3": 3.18, "volume_Å3_per_atom": 30.91, "magnetic_order": "none", "dimensions_of_bonding": 3, "is_polar": false, "nearest_neighbours_Å": {"Al–Cl": 2.33, "Rb–Cl": 3.04, "Cs–Cl": 3.81}, "neighbours": {"Cs": "12 Cl at 3.81 Å [CsCl₁₂ cuboctahedron]", "Rb": "6 Cl at 3.04 Å [RbCl₆ octahedron]", "Al": "6 Cl at 2.33 Å [AlCl₆ octahedron]", "Cl": "1 Al at 2.33 Å, 1 Rb at 3.04 Å and 4 Cs at 3.81 Å"}, "lowest_mixture_of_other_formulas": [{"formula": "CsAlCl4", "space_group": "Pnma", "share_of_atoms": 0.6, "formation_energy_eV_per_atom": -2.144, "structure_is_from": "the Materials Project"}, {"formula": "CsCl", "space_group": "Pm-3m", "share_of_atoms": 0.2, "formation_energy_eV_per_atom": -2.341, "structure_is_from": "the Materials Project"}, {"formula": "RbCl", "space_group": "Pm-3m", "share_of_atoms": 0.2, "formation_energy_eV_per_atom": -2.282, "structure_is_from": "the Materials Project"}], "energy_above_that_mixture_meV_per_atom": 15}, "structure": {"cell": {"a": 10.733}, "sites": [["Cs", "8c", 0.25, 0.25, 0.25], ["Rb", "4a", 0, 0, 0], ["Al", "4b", 0.5, 0.5, 0.5], ["Cl", "24e", 0.2833, 0, 0]], "relaxed_in": "r²SCAN+rVV10", "before_relaxation": {"source": "a calculated one from the Open Quantum Materials Database", "space_group": "Fm-3m", "cell": {"a": 10.857}, "sites": [["Cs", "8c", 0.25, 0.25, 0.25], ["Rb", "4a", 0, 0, 0], ["Al", "4b", 0.5, 0.5, 0.5], ["Cl", "24e", 0.2843, 0, 0]]}}, "notes_on_the_results": {"notes": ["The RbCl in the mixture lies 5 meV per atom below its usual form, which is in space group Fm-3m (COD 9009736).", "No moments survive from a start with parallel spins.", "The band gap is direct, at Γ."], "on_the_method": {"known_error": "On compounds with a large volume per atom in our tests, it missed measured formation enthalpies by 0.06 eV per atom and volumes by 1.7% on average. Its competing phases and elements may have used any of our builds. Put on one zero, their energies agreed within 0.13 meV per atom in nine of ten, but about one magnetic run in fifty ended in another state."}}, "run_times": {"relaxation_and_ground_state": ["The learned potential PET-MAD, first guess at the structure, which DFT may not use (10 atoms): 12 s on 4 vCPUs (AMD EPYC).", "r²SCAN+rVV10 single point, 2 runs (10 atoms): 9 s (5×5×5 k-mesh) and 10 s (3×3×3 k-mesh, spin-polarised) on 4 vCPUs (Intel Xeon).", "r²SCAN+rVV10 relaxation (10 atoms, 3×3×3 k-mesh, 5 steps): 10 s on 4 vCPUs (Intel Xeon).", "r²SCAN+rVV10 single point with band energies, 2 runs (10 atoms, 3×3×3 k-mesh): 7 s (bands at 2 k-points) and 9 s (bands at 20 k-points) on 4 vCPUs (Intel Xeon).", "Together these used 3.8 vCPU-minutes."]}}